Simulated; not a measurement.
{"step": "SiFI2* → SiI2* + F*", "face": "IrSi(011)", "about": "Part of a network of reactions for the thermal atomic layer deposition of IrSi on itself. The slab was cut from the crystal at rev-vdW-DF2's lattice (a = 5.556, b = 3.295, c = 6.265 Å), and is 7.4 Å thick, with its lowest 50% of atoms held and Si outermost. In rev-vdW-DF2 it had the lowest surface energy, by only 1 to 3%, of 38 endings of 9 low-index faces that aren't polar, each in its smallest cell, at chemical potentials midway between those of the film's equilibria with its two neighbouring solids. In rev-vdW-DF2's tests of this slab with Cl, CO and an adatom, a finer k-mesh than the energies' moved an energy of adsorption by up to 0.03 eV (1.6%), and more held layers by 0.07 eV (4.1%), where the percentages are of those energies' mean size.", "method": "Plane-wave PAW DFT in our DFT code. rev-vdW-DF2 made the structures and vibrations, from starts that learned potentials proposed, and r²SCAN+rVV10, optB88-vdW and RPBE are single points on those structures. optB88-vdW is close kin to rev-vdW-DF2, so their agreement shows little, and RPBE has no dispersion, so it binds large fragments too weakly. A star marks what is adsorbed. Each fragment is alone in its cell on a clean face, where a film that grows is crowded and rough. Energies are electronic, with no zero-point energy unless they say so. The slab is Ir48Si48, with its lowest 48 atoms held, in a cell of 1.57 nm² by 25 Å, with a dipole correction. Its k-mesh is 2×2 shifted for structures and 2×2 shifted for energies, which are extrapolated from a Gaussian smearing of 0.2 eV. Each energy had a search for lower electronic states. rev-vdW-DF2's also tested for a magnet, and the other methods have spin only where it found one. Wavenumbers are with the slab held still, so by the reduced mass the stretch of a bond to one of its atoms is too low, by up to about half where that atom is much the lighter. Reactants and products are each at their lowest found, and apart, from runs that aren't among those timed here. Atoms count as bonded within 1.22 times the sum of their covalent radii plus 0.1 Å, and hollows of different stacking aren't told apart.", "search": "The learned potential PET-MAD began 18 scans and 40 guesses with the bonds half made, and refined the lowest, which it also tried at 24 other places. Another learned potential climbed from 32 copies of the lowest tops. DFT tried 2 of the lowest paths, and a lower one may exist. Moves between sites and conformers are taken to be faster than the step. One calculator jumped between all these structures, which is the likely cause of any warning on its trajectory's energy.", "known_errors": ["Against 15 barriers of small molecules on Ru, Rh, Ir and NiAl, derived from measurements (three are those of functionals that match molecular beams, one of them RPBE), the mean absolute error was 0.41 eV (46% of the mean size) in rev-vdW-DF2, 0.50 (55%) in r²SCAN+rVV10, 0.35 (39%) in optB88-vdW and 0.16 (18%) in RPBE. On average rev-vdW-DF2 put the 7 from the gas 0.56 eV (77%) too low, the 5 splittings on the surface 0.29 eV (31%) too low and the 3 recombinations 0.28 eV (22%) too high. In rev-vdW-DF2, 29 differences between them of over 0.2 eV (0.87 on average) were 58% off, and 86% had the right sign. So rev-vdW-DF2 missed our pass mark (0.2 eV and 25%, with differences under 50% off and 85% right in sign). RPBE met it. Trends between faces are barely tested. No measured case had a halogen, a precursor or a large ligand, or was on Mo or a silicide.", "A random 162 steps were searched again on PET-MAD alone, about three times as hard and from another seed. In rev-vdW-DF2 its top was over 0.1 eV lower (about 14% of a typical barrier) in 24, and that much higher in 11. Only 10 of the lower ones were converged saddles that lead to the products, and those were at most 0.5 eV lower.", "As a test of the program alone, VASP made r²SCAN+rVV10 single points on the same structures for 1099 steps of smaller fragments without spin. Its barriers differed from our DFT code's by a mean 0.004 eV (0.6% of their mean size), and by at most 0.03."], "outcome": "The top is a saddle that was converged on DFT's forces, with a negative curvature along its mode. DFT relaxations from its two sides gave the structures before and after it. Those could stop at 0.05 eV/Å, so either may be a shelf and no true minimum.", "top_above_the_reactants_eV": {"rev-vdW-DF2": 0.44, "r²SCAN+rVV10": 0.49, "optB88-vdW": 0.46, "RPBE": 0.54, "range": "0.10 eV, 21% of their mean size (0.05 eV without RPBE)"}, "reaction_energy_eV": {"rev-vdW-DF2": -0.6, "r²SCAN+rVV10": -0.67, "optB88-vdW": -0.57, "RPBE": -0.6, "range": "0.10 eV, 16% of their mean size (0.10 eV without RPBE)", "signs": "agree"}, "rates": {"about": "By transition-state theory, at kT/h over the highest in free energy of the top and the two sides, with no tunnelling, diffusion or count of equivalent paths. Where two fragments meet, a constant is per site, and is to be multiplied by both coverages. The adsorbate's atoms vibrate harmonically on a rigid slab, with imaginary modes and those under 50 cm⁻¹ raised to that, which understates the entropy of what is loosely bound.", "°C": [200, 300, 400], "forward": {"rev-vdW-DF2_zero_point_change_to_the_top_eV": -0.03, "rev-vdW-DF2_prefactor_over_the_top_at_300_°C_per_s": "4.3e+12", "log10_rate_constant_per_s": {"rev-vdW-DF2": [8.3, 9.1, 9.6], "r²SCAN+rVV10": [7.7, 8.6, 9.2], "optB88-vdW": [8.0, 8.8, 9.4], "RPBE": [7.2, 8.1, 8.8], "range": [1.1, 1.0, 0.8], "range_without_RPBE": [0.6, 0.5, 0.4]}}, "backward": {"rev-vdW-DF2_zero_point_change_to_the_top_eV": -0.02, "rev-vdW-DF2_prefactor_over_the_top_at_300_°C_per_s": "5.6e+12", "log10_rate_constant_per_s": {"rev-vdW-DF2": [2.0, 3.9, 5.2], "r²SCAN+rVV10": [0.6, 2.7, 4.2], "optB88-vdW": [2.0, 3.9, 5.2], "RPBE": [0.8, 2.9, 4.4], "range": [1.4, 1.2, 1.0], "range_without_RPBE": [1.4, 1.2, 1.0]}}}, "in_rev-vdW-DF2": {"apart": {"SiFI2*": "Si to 1 Ir; I to 1 Si (×2)", "F*": "F to 1 Si", "SiI2*": "Si to 2 Ir; I to 1 Si"}, "along_the_path": {"before": {"eV_against_the_top_on_the_structures_mesh": -0.36, "parting_F1–Si2_Å": 1.63, "bonded": "Si to 1 Ir; I to 1 Si (×2)"}, "top": {"eV_against_the_top_on_the_structures_mesh": 0.0, "parting_F1–Si2_Å": 2.02, "bonded": "F to 1 Si; Si to 1 Ir and 1 Si; I to 1 Si"}, "after": {"eV_against_the_top_on_the_structures_mesh": -1.1, "parting_F1–Si2_Å": 3.6, "bonded": "F to 1 Si; Si to 2 Ir; I to 1 Si"}}, "at_the_top": {"bonds_to_the_slab_Å": {"F1–Si(s)": [1.83], "Si2–Ir(s)": [2.26], "Si2–Si(s)": [2.89], "I4–Si(s)": [2.92]}, "own_bonds_Å": {"F1–Si2": 2.02, "Si2–I3": 2.49, "Si2–I4": 2.57}, "bader_charge_e": -0.04, "bader_charges_e": {"F1": -0.89, "Si2": 1.54, "I3": -0.36, "I4": -0.33}, "work_function_eV": {"clean": 4.95, "with_it": 4.72}, "d_band_centre_of_the_bonded_atoms_when_clean_eV": -2.08, "largest_move_of_a_slab_atom_Å": 0.11, "wavenumbers_cm-1": "167i 24 33 39 62 71 109 163 193 307 399 457", "structure_Å": "F1 0.00 0.00 1.83; Si2 -1.97 0.09 1.40; I3 -2.36 2.02 2.92; I4 -2.45 -2.01 2.82; Si(s) 0.60 -0.07 0.11; Ir(s) -1.71 -0.39 -0.79; Si(s) -1.95 -2.70 0.03"}}, "run_times": ["a search for a fragment's poses with the learned potential PET-MAD (100 atoms): 386 s on 16 vCPUs (Intel Xeon).", "a search for a step's saddles with the learned potential PET-MAD (100 atoms): 1,344 s on 16 vCPUs (AMD EPYC).", "rev-vdW-DF2 search for a saddle and its ends in our DFT code, with the learned potential PET-MAD choosing the steps (100 atoms): 1,204 s on 16 vCPUs (Intel Xeon).", "rev-vdW-DF2 relaxation of a slab in our DFT code (96 atoms): 55 s on 16 vCPUs (AMD EPYC).", "rev-vdW-DF2 single point on a slab in our DFT code, with a search for lower electronic states, 3 runs (96 to 100 atoms): 29 to 351 s each on 16 vCPUs (AMD EPYC).", "r²SCAN+rVV10 single point on a slab in our DFT code, with a search for lower electronic states, 2 runs (96 to 100 atoms): 116 to 204 s each on 16 vCPUs (AMD EPYC).", "optB88-vdW single point on a slab in our DFT code, with a search for lower electronic states, 2 runs (96 to 100 atoms): 31 to 66 s each on 16 vCPUs (AMD EPYC).", "RPBE single point on a slab in our DFT code, with a search for lower electronic states, 2 runs (96 to 100 atoms): 21 to 50 s each on 16 vCPUs (AMD EPYC).", "searches for saddles and their ends with a learned potential, and not DFT (100 atoms): 16 s on one shared H100.", "rev-vdW-DF2 force constants of an adsorbate by finite differences in our DFT code (100 atoms): 1,112 s on 16 vCPUs (Intel Xeon)."]}